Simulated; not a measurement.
{"formula": "SrPtTeO6", "space_group": "P312", "property": "second-order optical susceptibility", "method": {"name": "r²SCAN perturbation theory to third order, for the electrons at low frequency with the ions held", "program": "The DFT code, with our own scripts for the figures over directions", "known_error": "In our tests on 17 crystals with gaps over 1.5 eV in r²SCAN, a main entry was typically 15% from the one measured with infrared light and at worst 3 times it, in NaNO₂, and small entries were far rougher."}, "notes": ["The response has local fields but no excitons, and keeps r²SCAN's own gap, which is about 2.8 eV on its k-mesh, though a mesh can miss the band edges.", "d is half of χ⁽²⁾, in Voigt's notation with x along a and z along c. Symmetry, and Kleinman's at low frequency, gives the entries that aren't listed, and all change sign in the inverted crystal.", "A powder's d is Kurtz and Perry's root mean square over orientations, which ignores phase matching. The largest d is a size, without its sign.", "A direction in square brackets is a lattice vector's.", "The values leave out spin–orbit coupling.", "The remaining notes are on the crystal's structure and ground state.", "In our tests on compounds of Rh, Ir, Pd, Pt or Au with oxygen or a halogen, the gap in r²SCAN was typically 30 to 50% narrower than HSE06's, which may itself be too wide."], "values": {"powder_d_pm_per_V": 1.61, "largest_d_with_pump_and_harmonic_polarised_alike_pm_per_V": 2.34, "light_polarised_for_that_d": "along [1 −1 0]", "d_pm_per_V": {"d22": 2.34}, "refractive_indices_for_light_polarised": {"across c": 2.137, "along c": 1.744}, "miller_ratio_pm_per_V": 0.056}, "structure": {"cell": {"a": 5.232, "c": 5.404}, "sites": [["Sr", "1a", 0, 0, 0], ["Pt", "1d", "1/3", "2/3", 0.5], ["Te", "1f", "2/3", "1/3", 0.5], ["O", "6l", 0.3734, 0.01, 0.6998]], "relaxed_in": "r²SCAN", "starting_structure": "a calculated one, made by putting other elements into a structure from the Materials Project or the Crystallography Open Database and relaxing it with the learned potential PET-OMat"}, "ground_state": {"method": "r²SCAN", "program": "dft", "energy_above_hull_meV_per_atom": 0, "magnetic_order": "none"}, "notes_on_the_results": {"notes": ["Miller's ratio is the powder's d over the cube of the mean linear susceptibility. The run bounds its own numerical error at 0.03 pm/V in an entry of d."]}, "run_times": {"this_property": ["r²SCAN DFPT Raman tensors and χ⁽²⁾ with their ground state (9 atoms, 5×5×5 k-mesh, further k-points of its own for the field's response): 21 s on 16 vCPUs (AMD EPYC)."]}}